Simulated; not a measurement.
{"formula": "MgPt3(SO4)6", "space_group": "R3", "property": "band gap and magnetic moments under pressure", "method": {"name": "r²SCAN, from cells of slightly less and more volume with the shape and atoms relaxed, at 0 K", "program": "dft", "known_error": "In our tests of r²SCAN on nine mostly stiff crystals without moments, the gap's dE/d ln V was on average 1.0 eV from the measured one and its dE/dP 7 meV per GPa, though a soft crystal's error per GPa can be many times that, and those tests say nothing of a magnet's slopes."}, "notes": ["The slopes leave out spin–orbit coupling, which can change them.", "The remaining notes are on the crystal's structure and ground state.", "With spin–orbit coupling a gap in r²SCAN is usually too narrow, so it needn't be nearer the real one than the gap without.", "The magnetic orders were compared without spin–orbit coupling, which is strong on Pt, and can change which is lowest.", "r²SCAN can choose the wrong magnetic order, or give one to a crystal that really has none."], "caution": "Some of these results are doubtful; see the notes after them.", "structure": {"cell": {"a": 8.155, "c": 22.857}, "sites": [["Mg", "3a", 0, 0, 0.0006], ["Pt", "3a", 0, 0, 0.2002], ["Pt", "3a", 0, 0, 0.5154], ["Pt", "3a", 0, 0, 0.7141], ["S", "9b", 0.0312, 0.3636, 0.2716], ["S", "9b", 0.0318, 0.653, 0.7766], ["O", "9b", 0.0285, 0.8113, 0.056], ["O", "9b", 0.059, 0.2196, 0.9413], ["O", "9b", 0.1006, 0.2416, 0.5611], ["O", "9b", 0.1013, 0.5342, 0.9184], ["O", "9b", 0.1204, 0.433, 0.328], ["O", "9b", 0.1596, 0.7335, 0.4396], ["O", "9b", 0.1837, 0.7585, 0.8229], ["O", "9b", 0.2143, 0.7799, 0.1296]], "relaxed_in": "r²SCAN", "starting_structure": "a guess, made by putting other elements into another crystal's structure, and relaxing or resizing it with learned potentials"}, "values": {"gap_slope_with_pressure_meV_per_GPa": null, "gap_slope_with_log_volume_eV": null, "least_direct_gap_slope_with_log_volume_eV": null, "log_moment_slope_with_log_volume": -0.03, "hydrostatic_bulk_modulus_GPa": 50.6}, "ground_state": {"method": "r²SCAN", "program": "dft", "energy_above_hull_meV_per_atom": 16, "band_gap_eV": 1.09, "band_gap_with_spin_orbit_eV": 0.87, "magnetic_order": "ferromagnetic", "kind_of_order_is_decided_in_this_method": false}, "notes_on_the_results": {"notes": ["With 2% less and more volume (steps of 0.02 in ln V), and the shape and atoms relaxed, in the same magnetic order, the pressure changes by +1.07 and −0.96 GPa, which is a bulk modulus of 50.6 GPa. Each 1% of volume changes a by 0.29% and c by 0.42%.", "The r²SCAN gap changes by −35 meV when squeezed and by +45 meV when stretched. Those make no single slope. The squeezed side alone gives a dE/d ln V of 1.74 eV and the stretched side 2.26, and neither counts as a result.", "The least direct gap changes by −29 meV when squeezed and by +40 meV when stretched. Those make no single slope. The squeezed side alone gives a dE/d ln V of 1.44 eV and the stretched side 1.99, and neither counts as a result.", "The integral of the spin density's size, which is 0.06 μB per atom, changes by +0.07% when squeezed and by −0.04% when stretched, so d ln m/d ln V is −0.03. The net moment doesn't change.", "The remaining notes are on the crystal's structure and ground state.", "The magnetic order is undecided, since the lowest states are too close to rank with confidence. The spins lie 8.2 Å or more apart and hardly couple, so they would be paramagnetic at all but the lowest temperatures.", "Without a U, the gap in r²SCAN of a compound with moments on an open d shell can be several times too narrow."]}, "run_times": {"this_property": ["r²SCAN relaxation in a fixed cell, 5 runs (34 atoms, 98 k-points, spin-polarised): from 61 s (4 steps) to 2.4 min (8 steps) on 16 vCPUs, summing to 8.0 min.", "r²SCAN single point with band energies, 3 runs (34 atoms, 98 k-points, spin-polarised): from 32 s (bands at 34 k-points) to 45 s (bands at 35 k-points) on 16 vCPUs (AMD EPYC), summing to 1.9 min.", "Together these used 2.6 vCPU-hours."]}}